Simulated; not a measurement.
{"formula": "Mg2Mn(PO4)2", "space_group": "P2_1/c", "property": "barrier to an ion's migration", "of": {"ion": "Mg", "charge": 2, "mechanism": "interstitial", "path": "the easiest"}, "method": {"name": "a search for hops in the learned potential PET-OMat, which gave no path to be calculated in r²SCAN+U (U = 1.7 eV on Mn)", "program": "UPET 0.3.1 and ASE 3.30", "known_error": "For insulators' own interstitials we have compared only four barriers with measurements, and plain r²SCAN was 0.2 to 0.4 eV too low for F in three fluorites, and 0.06 for Ag in AgBr; none of those tests was on a magnet."}, "notes": ["Within one search, any second potential only recalculates the energies, with no atom moved, and its figures aren't given here.", "The remaining notes are on the crystal's structure and ground state.", "In our tests on oxides of divalent Mn or Ni, the gap in r²SCAN with a U was mostly too narrow, by up to 1.8 eV.", "r²SCAN+U can choose the wrong magnetic order, or give one to a crystal that really has none."], "caution": "The crystal's structure or ground state is in some doubt; see the notes after the results.", "values": {"barrier_eV": null}, "structure": {"cell": {"a": 5.095, "b": 8.413, "c": 8.977, "beta": 121.08}, "sites": [["Mg", "4e", 0.0126, 0.1406, 0.6071], ["Mn", "2a", 0, 0, 0], ["P", "4e", 0.3298, 0.6986, 0.2973], ["O", "4e", 0.1704, 0.6372, 0.7379], ["O", "4e", 0.1783, 0.5791, 0.1449], ["O", "4e", 0.2714, 0.6524, 0.4435], ["O", "4e", 0.3277, 0.2067, 0.1371]], "relaxed_in": "r²SCAN+U (U = 1.7 eV on Mn)", "starting_structure": "a calculated one from the Materials Project"}, "ground_state": {"method": "r²SCAN+U", "program": "dft", "energy_above_hull_meV_per_atom": 4, "magnetic_order": "antiferromagnetic"}, "notes_on_the_results": {"notes": ["No barrier is given, since in the learned potential PET-OMat the atoms round the interstitial rearrange too far for it to be followed from site to site. That rests on structures that the potential relaxed and DFT didn't.", "The remaining notes are on the crystal's structure and ground state.", "In rougher runs, whose k-points may differ, another magnetic order lies only 1.5 meV per Mn above the one that is given, and has a gap in r²SCAN+U that is about 0.3 eV narrower."]}, "run_times": {"this_property": ["The learned potential PET-OMat, relaxations and nudged elastic bands for an interstitial's hops, unfinished (53 atoms): 2.9 h on 16 vCPUs (Intel Xeon)."]}}